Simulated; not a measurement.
{"formula": "Ba2CuTaS6", "space_group": "P-3m1", "property": "orbital make-up of the electronic states", "method": {"name": "r²SCAN, with Löwdin's projections of the states", "program": "our DFT code", "known_error": "In our tests on 61 crystals, our DFT code and VASP agreed within 0.05 eV on a centre and 1 point on a share nine times in ten, but another choice of orbitals often changes a share by 10 to 60% of itself, and typically moves a centre by 0.1 eV, or by 0.3 for an early metal's d and 0.7 for a metal's p."}, "notes": ["Our DFT code projects the states on free atoms' orbitals, made orthogonal by Löwdin's method, and our own script averages over energy, so counts and shares are approximate.", "A shell's centre is the mean energy of the middle 80% of its filled states, over all its element's atoms, and its marks are the means around their 10% and 90% points. Its count includes its share of the bonds, so a formally empty shell has one too.", "Energies are from the Fermi level, and states are counted down to −12 eV, or −17 for Ba 5p, Ta 5d and S 3p. A shell may have gaps between its marks, so its centre is a mean and needn't be a level. Weight in a distant band can pull a mark far out, and the centre too.", "Densities of states are of both spins, and are converged to about 5%, except beside narrow peaks and in dips. Those at the Fermi level are averaged over about 0.1 eV, so beside a steep edge they take in its tail.", "The rest of the states lies in shells that aren't named, such as most elements' outer s, or in no orbital, as between the atoms. Most metals' empty p shells aren't projected on, so their neighbours' counts and shares take in part of that weight.", "The empty d shell of Ba is projected on for the shares, and not for the counts.", "The d shell of Ba is wide enough to take in part of the neighbours' states, so its weight at the Fermi level can be too high.", "These states are calculated without spin–orbit coupling, which would split Ba 5p and Ta 5d."], "caution": "The crystal's structure or ground state is in some doubt; see the notes after the results.", "values": {"filled_shells": {"Ba 5p": {"electrons_per_atom": 6.0, "centre_eV": -12.71, "lower_mark_eV": -13.4, "upper_mark_eV": -12.0}, "Cu 3d": {"electrons_per_atom": 9.4, "centre_eV": -3.51, "lower_mark_eV": -4.6, "upper_mark_eV": -1.8}, "Ta 5d": {"electrons_per_atom": 3.6, "centre_eV": null, "lower_mark_eV": null, "upper_mark_eV": -1.8}, "S 3p": {"electrons_per_atom": 4.9, "centre_eV": -2.59, "lower_mark_eV": -4.7, "upper_mark_eV": -0.6}}, "states_at_the_fermi_level_per_eV_per_atom": 0.29, "mean_states_per_eV_per_atom_in_ranges_from_the_fermi_level": {"−1.5 to 0 eV": 0.65, "−0.3 to 0 eV": 0.23, "0 to 0.3 eV": 0.41, "0 to 1.5 eV": 0.13}, "shares_at_the_fermi_level_percent": {"S 3p": 69, "Cu 3d": 18, "Ta 5d": 6, "Ba 5d": 5, "the rest": 3}, "states_at_the_fermi_level_per_eV_per_atom_of_its_element": {"Ba 5d": 0.066, "Cu 3d": 0.53, "Ta 5d": 0.16, "S 3p": 0.33}}, "structure": {"cell": {"a": 6.728, "c": 5.801}, "sites": [["Ba", "2d", "1/3", "2/3", 0.2291], ["Cu", "1a", 0, 0, 0], ["Ta", "1b", 0, 0, 0.5], ["S", "6i", 0.1673, 0.8327, 0.7537]], "relaxed_in": "r²SCAN", "starting_structure": "a calculated one from the Alexandria database"}, "ground_state": {"method": "r²SCAN", "program": "our DFT code", "energy_above_hull_meV_per_atom": 85, "magnetic_order": "antiferromagnetic"}, "repeats": [{"of": "the analysis of the shells", "report": ["Where the record gives no value, any figure that this repeat has for it isn't a value either.", "Our own script projected VASP's r²SCAN states of our DFT code's structure on free atoms' orbitals, made orthogonal by Löwdin's method, so counts and shares are approximate.", "Filled states per atom, of the shells that this analysis covers, with their centre, and in brackets their mean energies around the 10% and the 90% mark: Ba 5p, 6.0 electrons at −12.70 eV (−13.43 to −11.94); Cu 3d, 9.4 electrons at −3.52 eV (−4.60 to −1.84); Ta 5d, 3.6 electrons at −4.27 eV (−11.13 to −1.78); S 3p, 4.9 electrons at −2.59 eV (−4.73 to −0.61).", "Energies are from the Fermi level, and states are counted down to −12 eV, or −17 for Ba 5p, Ta 5d and S 3p. A shell may have gaps between its marks, and a little weight in a distant band can pull either one far out."]}, {"of": "the analysis of the Fermi level", "report": ["Where the record gives no value, any figure that this repeat has for it isn't a value either.", "Our own script projected VASP's r²SCAN states of our DFT code's structure on free atoms' orbitals, made orthogonal by Löwdin's method, so counts and shares are approximate.", "States at the Fermi level, per eV and per atom of each element: Ba 5d 0.063, Cu 3d 0.508, Ta 5d 0.154 and S 3p 0.319. So the states there are 5% Ba 5d, 18% Cu 3d, 6% Ta 5d, 69% S 3p and 3% in other orbitals. The d shell of Ba is wide enough to take in part of its neighbours' states, so its share can be too high.", "All the states, of both spins, per eV and atom: 0.278 at the Fermi level. Below it they average 0.221 over 0.3 eV and 0.651 over 1.5 eV, and above it 0.414 and 0.133.", "Within 1.5 eV of the Fermi level, and averaged over about 0.1 eV, that density is highest (0.99) at −0.55 eV. Unaveraged, it is under 0.002, as in a gap or a very light band, from about +0.65 to +1.50 eV."]}], "notes_on_the_results": {"notes": ["Part of Ta 5d lies far down, among the s bands, which pull its lower mark down to −11.1 eV, and can pull its centre too, which comes out at −4.25 eV, so neither is given as a value.", "Within 1.5 eV of the Fermi level the density of states, per eV and atom and averaged over about 0.1 eV, is highest (0.98) at −0.55 eV. Unaveraged, it is under 0.002, as in a gap or a very light band, from about +0.67 to +1.47 eV.", "The remaining notes are on the crystal's structure and ground state.", "Only some starts reach its moments, and DFT often gives such a metal moments that the real one lacks, so this one's may not be real.", "Relaxing the crystal in its magnetic order failed or led to another order, so its structure is not its own minimum."]}, "run_times": {"this_property": ["Our DFT code, r²SCAN single point with density of states, 2 runs (20 atoms, 108 k-points, 720-point k-mesh for the density of states, spin-polarised): 3.4 to 4.7 min each on 16 vCPUs.", "Of these, the runs added for the analysis of the shells (methods run: r²SCAN) used 54 vCPU-minutes.", "Of these, the runs added for the analysis of the Fermi level (methods run: r²SCAN) used 75 vCPU-minutes.", "A calculation may also rest on runs that weren't added for it."]}}